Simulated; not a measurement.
{"formula": "Ni2Sc2O7", "space_group": "Fd-3m", "property": "point defect", "of": {"defect": "Ni on Sc's site"}, "method": {"name": "r²SCAN supercell at one k-point, searched from several starting structures in PBEsol, relaxed in VASP, given its energies by single points in our DFT code, corrected for its size, and set against HSE06's band edges", "program": "VASP 6.6.1 for the supercells' structures, with our DFT code for their energies, our DFT code for the band edges and the permittivity, and pydefect 0.10.1 for the correction", "known_error": "This sort of defect wasn't checked systematically, but donors' levels deeper than 0.1 eV were 0.4 eV from measured ones on average, and anion vacancies' 0.6 eV; formation energies were 0.5 eV off for Schottky and Frenkel pairs, nearly all in halides, and a like calculation of neutral oxygen vacancies was 0.8 eV off. All those tests but the oxygen vacancies' had VASP's energies for the supercells, and not our DFT code's. The cells weren't relaxed again in our DFT code, which would usually change the energies only slightly. A capture's relaxation and emission peak are more sensitive to that."}, "notes": ["Where Ni has a partly filled d or f shell, its levels are less sure, since r²SCAN misplaces such a shell."], "caution": "Some of these results are doubtful; see the notes after them.", "structure": {"origin_choice": 2, "cell": {"a": 9.449}, "sites": [["Ni", "16c", 0, 0, 0], ["Sc", "16d", 0.5, 0.5, 0.5], ["O", "8b", 0.375, 0.375, 0.375], ["O", "48f", 0.335, 0.125, 0.125]], "relaxed_in": "r²SCAN", "starting_structure": "a guess, made by putting other elements into another crystal's structure, and relaxing or resizing it with learned potentials"}, "values": {"host_band_gap_eV": 2.0, "stable_charges": [1, 0, -1], "transition_levels": [{"charges": "+1/0", "above_valence_band_eV": 0.71, "below_conduction_band_eV": 1.29}, {"charges": "0/-1", "above_valence_band_eV": 1.46, "below_conduction_band_eV": 0.54}], "formation_energy_with_fermi_level_at_valence_band_top_eV": {"+3": 1.31, "+1": 0.54, "0": 1.25, "-1": 2.71}, "formation_energy_with_fermi_level_in_mid_gap_eV": 1.25, "growth_for_these_energies": {"chemical_potentials_from_elements_at_0_K_eV": {"Ni": -2.17, "Sc": -9.13}, "in_equilibrium_with": ["solid Sc₂O₃ from the Materials Project", "solid Ni₃O₄ (structure by analogy)"]}, "unpaired_electrons": {"+1": 2, "0": 3, "-1": 2}, "capture_of_a_carrier": {"charge_before": 1, "captures": "electron", "zero_phonon_line_eV": 1.29, "relaxation_energy_eV": 0.26, "mean_phonon_energy_meV": 65, "huang_rhys_factor": null, "classical_barrier_to_nonradiative_capture_eV": null, "emission_peak_if_radiative_eV": 1.03, "emission_width_at_300_K_eV": 0.33}}, "ground_state": {"method": "r²SCAN", "program": "our DFT code", "energy_above_hull_meV_per_atom": 0, "magnetic_order": "none"}, "notes_on_the_results": {"notes": ["Charges from +3 to −3 were calculated, in a supercell of 88 atoms whose images lie 9.4 Å apart. There, at one mean-value k-point, away from Γ, VASP relaxed 37 defect structures with PBEsol, and then, with r²SCAN, the best at each charge that the defect held. A relaxation stops, often at its first step in the second functional, once it is predicted to gain under 4 meV more in the first or 8 meV in the second, and that gain is counted. One that runs out of steps may have up to 50 meV left. The size correction (after Kumagai and Oba) uses a static permittivity of 22.", "Aligned by the mean electrostatic potential, HSE06's valence-band top lies 0.70 eV below r²SCAN's, and its conduction-band bottom 0.39 eV above r²SCAN's, whose gap is 0.91 eV with the supercell's settings. Unless it is said below, a deep level stays put while those edges move, so its depth changes by that edge's shift.", "The formation energies and levels are from single points in our DFT code with r²SCAN, at the same k-point, on the structures that VASP relaxed: the perfect cell's and the defect's at charges of +3, +1, 0 and −1. The elements' energies are our DFT code's too, as the chemical potentials are. The structures, the spins, the orbitals that decide which states count and the relaxation that follows a capture are VASP's. So are r²SCAN's own gap and band edges above. Any other structure's energy is VASP's, plus the two codes' difference at the nearest of those charges.", "At a charge of +1, with two unpaired electrons and 48% of the atoms' spin on one Ni, it has 8 O at 1.87 to 2.29 Å, where Sc had 8 O at 2.05 to 2.29 Å. At a charge of 0, with three unpaired electrons and 62% of the atoms' spin on one Ni, it has 8 O at 1.98 to 2.27 Å, where Sc had 8 O at 2.05 to 2.29 Å. At a charge of −1, with two unpaired electrons and 76% of the atoms' spin on one Ni, it has 8 O at 1.99 to 2.33 Å, where Sc had 8 O at 2.05 to 2.29 Å.", "By these energies the crystal can't form from O₂ at 1000 K and 1 bar (−1.10 eV for O), so the growth that needs the least of that gas is taken, whether or not it is the best.", "At a charge of +1 the defect can capture an electron from the conduction-band bottom, which frees 1.29 eV. The atoms then move, by 0.8 amu^½ Å in mass-weighted distance, and give 0.26 eV to phonons, so the emission peaks at 1.03 eV. Of that relaxation, 0.08 eV is the correction for the cell's size, mostly for the ions' polarisation beyond it. The motion and its forces are only those within the cell. By the forces that set off that motion, the phonons' mean energy is 65 meV. That makes the band 0.31 eV wide at half its height in the cold, and 0.33 eV at 300 K. The classical barrier to capture and the Huang–Rhys factor are too sensitive to the small forces that were left on the initial structure to be given. Any error in HSE06's gap passes into these energies. Stiff modes rule the phonons' mean energy, so a Huang–Rhys factor made from it would be a lower bound. This isn't the light of a transition within Ni's own d or f shells, which wasn't calculated. In our tests in GaN, this method's emission peaks were 0.15 to 0.9 eV too low.", "At a charge of +3, where it isn't stable, the last carriers may be the band's own, which only so small a cell holds near the defect. Only the nearest neighbours are listed, so longer bonds may be left out. The host's Ni may turn high-spin beside a defect, which wasn't sought, so lower states may have been missed.", "The remaining notes are on the crystal's structure and ground state.", "At its size, the gap in r²SCAN is typically 20 to 40% too narrow, by our tests, and can be under half the real one."]}, "run_times": {"this_property": ["Our DFT code, r²SCAN single point (22 atoms, 4×4×4 k-mesh): 8 s on 4 vCPUs (Intel Xeon).", "Our DFT code, HSE06 single point (22 atoms, 4×4×4 k-mesh): 49 s on 16 vCPUs (Intel Xeon).", "Our DFT code, r²SCAN single point with band energies (22 atoms, 5×5×5 k-mesh, bands at 4 k-points): 10 s on 4 vCPUs (Intel Xeon).", "Our DFT code, r²SCAN DFPT Γ-point phonons, permittivity and Born charges with their ground state (22 atoms, 5×5×5 k-mesh, further k-points of its own for the field's response): 97 s on 16 vCPUs (Intel Xeon).", "pydefect, finite-size charge corrections, 38 runs: 2 to 4 s each on 4 vCPUs, summing to 89 s.", "Our DFT code, r²SCAN single point, 5 runs (88 atoms, 1 k-point): from 53 s to 2.3 min (spin-polarised, charged cell) on 4 vCPUs (Intel Xeon), summing to 7.8 min.", "Its runs, timed or not, include those on the perfect crystal, and any on an element, but not those behind its hull of competing phases."]}}